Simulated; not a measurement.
{"formula": "HfNi5Ge", "space_group": "P4/mmm", "property": "band gap", "method": {"name": "HSE06, without phonons or spin–orbit coupling", "program": "dft", "known_error": "In our tests HSE06 closed several narrow gaps, of up to 0.3 eV, and an optical one of 0.75 eV. A zero can also be false where the real crystal has a lower symmetry."}, "structure": {"cell": {"a": 3.717, "c": 6.508}, "sites": [["Hf", "1a", 0, 0, 0], ["Ni", "1c", 0.5, 0.5, 0], ["Ni", "4i", 0, 0.5, 0.2811], ["Ge", "1d", 0.5, 0.5, 0.5]], "relaxed_in": "r²SCAN", "starting_structure": "a calculated one from the Alexandria database"}, "values": {"band_gap_eV": 0.0}, "ground_state": {"method": "r²SCAN", "program": "dft", "energy_above_hull_meV_per_atom": 76, "band_gap_eV": 0.0, "band_gap_with_spin_orbit_eV": 0.0, "magnetic_order": "none"}, "run_times": {"this_property": ["HSE06 single point with band energies (7 atoms, 196 k-points, bands at 6 k-points): 15 s on 16 vCPUs (Intel Xeon)."]}}